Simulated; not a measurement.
{"formula": "SrCd(SO4)2", "space_group": "P-3", "property": "effective masses", "method": {"name": "r²SCAN without spin–orbit coupling or phonons, as the bare bands' conductivity masses, averaged over each edge's carriers at 300 K", "program": "The DFT code and BoltzTraP2 26.3.1", "known_error": "We have no test on bands as narrow as its holes', whose masses depend strongly on the functional, and whose real carriers often hop as small polarons, while in our tests the electrons' masses of 12 semiconductors were 8% off HSE06's."}, "notes": ["A carrier's mass is the harmonic mean over directions.", "The distance to the next band is the least at one k-point, among the states within 0.1 eV of the edge.", "The remaining notes are on the crystal's structure and ground state.", "The gap in r²SCAN is typically 20 to 30% too narrow, by our tests."], "structure": {"cell": {"a": 5.024, "c": 7.526}, "sites": [["Sr", "1a", 0, 0, 0], ["Cd", "1b", 0, 0, 0.5], ["S", "2d", "1/3", "2/3", 0.2299], ["O", "2d", "1/3", "2/3", 0.0337], ["O", "6g", 0.089, 0.3615, 0.2919]], "relaxed_in": "r²SCAN", "starting_structure": "a calculated one from the Alexandria database"}, "values": {"electron_mass_mₑ": 0.63, "electron_masses_by_direction_mₑ": {"in the ab plane": 0.63, "along c": 0.62}, "electron_density_of_states_mass_mₑ": 0.61, "effective_density_of_conduction_states_at_300_K_per_cm3": 1.2e+19, "conduction_bottom_at": "Γ", "distance_to_the_next_conduction_band_eV": 2.96, "hole_mass_mₑ": 3.2, "hole_masses_by_direction_mₑ": {"in the ab plane": 3.5, "along c": 2.7}, "hole_density_of_states_mass_mₑ": 6.4, "effective_density_of_valence_states_at_300_K_per_cm3": 4.1e+20, "valence_top_at": "A", "distance_to_the_next_valence_band_eV": 0.0}, "ground_state": {"method": "r²SCAN", "program": "dft", "energy_above_hull_meV_per_atom": 35, "magnetic_order": "none"}, "notes_on_the_results": {"notes": ["Two bands meet at the valence top, to within 5 meV."]}, "run_times": {"this_property": ["r²SCAN single point with band energies, 2 runs (12 atoms, 75 k-points): 12 s (bands at 100 k-points) and 16 s (bands at 68 k-points) on 4 vCPUs (Intel Xeon).", "r²SCAN single point with band energies, 3 runs (12 atoms, 75 k-points): from 5 s (bands at 294 k-points) to 15 s (bands at 320 k-points) on 16 vCPUs (AMD EPYC), summing to 33 s.", "BoltzTraP2, band interpolation and Boltzmann transport (12 atoms, 6 bands, 422 irreducible k-points): 9 s on 4 vCPUs (AMD EPYC).", "Together these used 11 vCPU-minutes."]}}